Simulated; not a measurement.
{"formula": "Sb2Te2Se", "space_group": "R3m", "property": "quasiparticle band gap", "method": {"name": "G₀W₀ from r²SCAN, without phonons or spin–orbit coupling, but for the values that name the coupling", "program": "dft", "known_error": "In our tests on 16 semiconductors with heavy atoms, none an oxide, G₀W₀ from r²SCAN missed the measured band gap by 0.2 eV on average without spin–orbit coupling, and by 0.13 with it."}, "notes": ["For the gap with spin–orbit coupling, each band edge is moved as the coupling moves it in r²SCAN.", "The DFT code gives the quasiparticle levels, and our own scripts extrapolate them in plane waves and k-points and interpolate them onto a denser mesh of k-points.", "Coordinates of k are in the reciprocal axes of the conventional cell.", "The remaining notes are on the crystal's structure and ground state.", "The ground state's two gaps alone don't show whether spin–orbit coupling has inverted the bands."], "structure": {"cell": {"a": 4.202, "c": 30.187}, "sites": [["Sb", "3a", 0, 0, 0], ["Sb", "3a", 0, 0, 0.1995], ["Te", "3a", 0, 0, 0.3906], ["Te", "3a", 0, 0, 0.5986], ["Se", "3a", 0, 0, 0.8178]], "relaxed_in": "r²SCAN+rVV10", "starting_structure": "a calculated one from the Alexandria database"}, "values": {"band_gap_eV": 0.61, "gap_type": "indirect, but nearly direct", "valence_top_at": "Γ", "conduction_bottom_at": "near k = (0, 0.1, 1.15)", "least_direct_gap_eV": 0.65, "least_direct_gap_at": "Γ", "numerical_error_eV": 0.06, "quasiparticle_weight_at_valence_top": 0.76, "quasiparticle_weight_at_conduction_bottom": 0.76, "gap_between_the_same_states_in_r²SCAN_eV": 0.46, "gap_between_the_same_states_with_bare_exchange_eV": 3.1, "band_gap_with_spin_orbit_eV": 0.26, "gap_type_with_spin_orbit": "direct", "valence_top_with_spin_orbit_at": "near k = (0, 0.01, 0.01)", "conduction_bottom_with_spin_orbit_at": "near k = (0, 0.01, 0.01)", "least_direct_gap_with_spin_orbit_eV": 0.26}, "measured": ["Measured on Sb2Te2Se (R-3m): band gap 0.34 eV (296 K, optical transmission).", "Measured on Sb2Te2Se (alloy, R-3m): band gap 0.42 eV (98 K, FTIR).", "Measured on Sb2Te2Se (alloy, R-3m): band gap 0.38 eV (4.2 K, infrared transmission).", "Measured on Sb2Te2Se (alloy, R-3m): band gap 0.24 eV (300 K, infrared transmission)."], "ground_state": {"method": "r²SCAN+rVV10", "program": "dft", "energy_above_hull_meV_per_atom": 30, "band_gap_eV": 0.46, "band_gap_with_spin_orbit_eV": 0.16, "magnetic_order": "none"}, "notes_on_the_results": {"notes": ["G₀W₀ starts from r²SCAN without rVV10, whose gap on this structure is 0.46 eV.", "At their nearest, the two edges' k-points lie 0.29 Å⁻¹ apart.", "Other k-points, in another valley or along a flat band, lie so near an edge in energy that whether the gap is direct is too close to tell. Taken at face value, the conduction band is 0.05 eV higher at Γ than at a point near k = (0, 0.1, 1.15).", "On 100 k-points, with the screening and the empty bands cut off at 100 eV, G₀W₀'s gap is an unconverged 0.55 eV. Extrapolating the mesh, from 50 and 100 points, changes that by −0.02 eV. Extrapolating the basis, by runs with harder PAW files and cutoffs of up to 260 eV on a coarser mesh, and by a remainder that is fitted to higher cutoffs in small cells, changes it by +0.08 eV. An edge lies between the mesh's points, where the correction is interpolated. The numerical error is about ±0.06 eV, mostly from the basis.", "With the coupling, r²SCAN's least direct gap is 0.16 eV. Its bands are taken not to be inverted, since the states on the gap's two sides don't exchange their weights on the elements.", "The remaining notes are on the crystal's structure and ground state.", "The crystal lies 30 meV per atom above another structure of this formula, a measured one (COD 9007591) in space group R-3m."]}, "run_times": {"this_property": ["G₀W₀@r²SCAN quasiparticle energies with their ground state, 5 runs (5 atoms): from 8 s (4 k-points, 388 bands, 100 eV screening cutoff) to 44 s (4 k-points, 1,510 bands, 260 eV screening cutoff) on 4 vCPUs (AMD EPYC), summing to 1.9 min.", "G₀W₀@r²SCAN quasiparticle energies with their ground state (5 atoms, 100 k-points, 388 bands, 100 eV screening cutoff): 28 s on 16 vCPUs (AMD EPYC).", "r²SCAN+rVV10 single point with band energies, 2 runs (5 atoms, 169 k-points): 9 s (bands at 16 k-points) and 9 s (bands at 4 k-points) on 4 vCPUs (AMD EPYC).", "r²SCAN single point, 2 runs (5 atoms): 7 s (100 k-points) and 11 s (338 k-points) on 4 vCPUs (AMD EPYC).", "r²SCAN single point with band energies, 4 runs (5 atoms, 169 k-points): from 7 s (bands at 11 k-points) to 15 s (bands at 88 k-points) on 4 vCPUs, summing to 42 s.", "r²SCAN+SOC single point with band energies (5 atoms, 100 k-points, with a search for the band edges over many further k-points): 20 s on 16 vCPUs (AMD EPYC).", "r²SCAN+SOC single point with band energies (5 atoms, 100 k-points, bands at 8 k-points): 17 s on 4 vCPUs (AMD EPYC).", "r²SCAN single point with band energies, 2 runs (5 atoms): 7 s (100 k-points, bands at 8 k-points) and 9 s (169 k-points, bands at 4 k-points) on 4 vCPUs (AMD EPYC).", "Together these used 28 vCPU-minutes."]}}